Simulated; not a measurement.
{"formula": "Bi3SbTe6", "space_group": "R-3m", "property": "point defect", "of": {"defect": "Bi vacancy"}, "method": {"name": "HSE06 supercell at one k-point, with the atoms relaxed from where r²SCAN+rVV10 left them after a search in PBEsol, and corrected for its size, with r²SCAN+rVV10's changes of energy in a larger supercell of 120 atoms", "program": "VASP 6.6.1, with our DFT code for the band gap and the permittivities, our DFT code for the step to the valence-band top and the gap's change on relaxing, and pydefect 0.10.1 for the correction", "known_error": "This sort of defect wasn't checked systematically, but donors' levels deeper than 0.1 eV were 0.3 eV from measured ones on average, and anion vacancies' 0.5 eV; those tests had no larger supercell and no relaxation in the hybrid. Any check of this hybrid's levels against measurement, here or in the notes, used r²SCAN's step from the supercell's highest filled level to the valence-band top. None was repeated with the hybrid's own step, which is used here. That step is calculated in our DFT code, and is taken to be the same in VASP."}, "notes": ["Charges from +3 to −3 were calculated, in a supercell of 60 atoms whose images lie 11.6 Å apart. There, at one mean-value k-point, away from Γ, VASP relaxed 40 defect structures with PBEsol, and then, with r²SCAN+rVV10, the best at each charge that the defect held. A relaxation stops, often at its first step in the second functional, once it is predicted to gain under 4 meV more in the first or 8 meV in the second, and that gain is counted. One that runs out of steps may have up to 50 meV left. The size correction (after Kumagai and Oba) uses a static permittivity of 25 to 124 by axis.", "At the higher charges, the vacancy's holes can bond the anions around it in many ways. So further starting structures brought those anions together, or moved one towards the empty site. The most promising new structures, if any, were also relaxed in r²SCAN+rVV10, and count where it finds them clearly lower. A still lower one isn't ruled out.", "The remaining notes are on the crystal's structure and ground state.", "The ground state's band edges weren't searched for again with spin–orbit coupling, so its gap with that may be too wide. The ground state's two gaps alone don't show whether spin–orbit coupling has inverted the bands.", "Without spin–orbit coupling, the gap in r²SCAN+rVV10 of a compound of Pb, Bi or Po can be far wider than the real one, as it is in PbTe and Bi₂Te₃.", "With spin–orbit coupling a gap in r²SCAN+rVV10 is usually too narrow, unless the bands are inverted, so it needn't be nearer the real one than the gap without."], "caution": "Some of these results are doubtful; see the notes after them.", "structure": {"cell": {"a": 8.737, "c": 31.327}, "sites": [["Bi", "18h", 0.1659, 0.8341, 0.7316], ["Sb", "6c", 0, 0, 0.3972], ["Te", "3a", 0, 0, 0], ["Te", "6c", 0, 0, 0.2126], ["Te", "9e", 0.5, 0, 0], ["Te", "18h", 0.162, 0.838, 0.5481]], "relaxed_in": "r²SCAN+rVV10", "starting_structure": "an ordered model of a disordered alloy, made by putting other elements into a structure from the Materials Project or the Crystallography Open Database and relaxing it with the learned potential PET-OMat"}, "values": {"host_band_gap_eV": 0.74, "stable_charges": [1, -3], "transition_levels": [{"charges": "+1/-3", "above_valence_band_eV": 0.3, "below_conduction_band_eV": 0.45}]}, "ground_state": {"method": "r²SCAN+rVV10", "program": "our DFT code", "energy_above_hull_meV_per_atom": 0, "magnetic_order": "none"}, "notes_on_the_results": {"notes": ["VASP then relaxed the perfect cell and six of the defect's structures in HSE06, on the same lattice but without dispersion forces. The perfect cell's atoms moved by up to 0.05 Å, which gained 0.07 eV, and the defect's structures were given the same moves beforehand. The valence-band top is the perfect cell's highest level, moved by HSE06's own step from its k-point to the true top. The gap of 0.74 eV is HSE06's by our DFT code on r²SCAN's structure, plus the 0.03 eV by which relaxing widened it in the crystal's own cell. These values leave out spin–orbit coupling, which narrows the ground state's gap by 0.41 eV. The step from the perfect cell's highest filled level to the valence-band top is 0.36 eV, by two HSE06 runs in our DFT code: the relaxed perfect supercell at its one k-point, and the crystal's own cell on a k-mesh, with its atoms given that part of the supercell's moves which keeps the crystal's symmetry. Having only one k-point shifts that level, usually downwards through the exact exchange, and counting the step from it cancels that error.", "A hybrid can put a charge's structures and spins in another order than r²SCAN+rVV10 does, and tends to favour bonds between anions. So any other one that r²SCAN+rVV10 had relaxed was to be repeated too, if by r²SCAN+rVV10's differences of energy it would come within 0.5 eV of being stable in HSE06, or within 0.8 eV where it has more such bonds than r²SCAN+rVV10's choice. That added two relaxations, at a charge of −1, but none of them changes the stable states. These states were compared only in the first supercell.", "With r²SCAN+rVV10, VASP also relaxed the states that are stable or nearly so in a larger supercell, of 120 atoms whose images lie 16.9 Å apart, and corrected them likewise. That changed their energies by +0.02 eV at +2, −0.07 eV at +1, −0.04 eV at 0, −0.10 eV at −1 and +0.10 eV at −3. HSE06 wasn't run in that cell, and its energies at those charges are given the same changes.", "As the Fermi level rises through the gap, the defect's charge goes from +1 to −3. (+1/−3) lies 0.30 eV above the valence-band top and 0.45 eV below the conduction-band bottom. It takes more than one electron at once (negative U), and there the charge 0 lies 0.44 eV higher by a hydrogen-like estimate, −1 lies 0.21 eV higher and −2 lies 0.29 eV higher by a hydrogen-like estimate.", "Counting from the valence-band top, the study from r²SCAN+rVV10's energies, in HSE06's gap of 0.71 eV on r²SCAN's structure, has (+1/−3) at 0.18 eV.", "At a charge of −3, its 6 nearest Te (at first 3.04 to 3.24 Å away) move by under 0.05 Å on average. At a charge of +1, one Te atom nearby moves 2.9 Å, into the empty site, and then has 4 Te at 2.85 to 3.34 Å.", "At a charge of +3 it can rearrange, but the best such structure that was found misses being stable by 0.06 eV where it comes nearest: one Te atom nearby moves 3.5 Å, into the empty site, and then has 5 Te at 2.82 to 3.38 Å.", "The defect's own relaxation in HSE06 gained 0.07 eV at +3, 0.07 eV at +2, 0.08 eV at +1, 0.09 eV at 0, 0.11 eV at −1 and 0.02 eV at −3.", "At a charge of +1 it has in effect become Te on Bi's site beside a vacancy of Te. No barrier to that change was calculated, so a plain vacancy may persist, with other levels. Only the nearest neighbours are listed, so longer bonds may be left out."]}, "run_times": {"this_property": ["Our DFT code, r²SCAN single point (20 atoms, 16 k-points): 9 s on 4 vCPUs (AMD EPYC).", "Our DFT code, r²SCAN single point (20 atoms, 108 k-points): 12 s on 16 vCPUs (AMD EPYC).", "Our DFT code, r²SCAN single point with band energies, 2 runs (20 atoms, 36 k-points): 12 s (bands at 14 k-points) and 15 s (bands at 39 k-points) on 16 vCPUs (AMD EPYC).", "Our DFT code, r²SCAN single point with band energies (20 atoms, 36 k-points, bands at 4 k-points): 22 s on 4 vCPUs (AMD EPYC).", "Our DFT code, HSE06 single point with band energies (20 atoms, 25 k-points, bands at 5 k-points): 4.0 min on 32 vCPUs (AMD EPYC).", "Our DFT code, r²SCAN DFPT Γ-point phonons, permittivity and Born charges with their ground state (20 atoms, 108 k-points, further k-points of its own for the field's response): 15 min on 16 vCPUs (Intel Xeon).", "pydefect, finite-size charge corrections, 55 runs: 2 to 4 s each on 4 vCPUs, summing to 2.3 min.", "Our DFT code, HSE06 single point of the perfect supercell for the step to the valence-band top (60 atoms, 1 k-point): 21 s on 16 vCPUs (Intel Xeon).", "Our DFT code, HSE06 single point with band edges, on the relaxed atoms, for the step to the valence-band top (20 atoms, 48 k-points): 36 s on 16 vCPUs (Intel Xeon).", "Our DFT code, HSE06 single point with band edges for the step to the valence-band top (20 atoms, 48 k-points): 1.8 min on 16 vCPUs (Intel Xeon).", "Its runs, timed or not, include those on the perfect crystal, and the semilocal search for the defect's structures."]}}